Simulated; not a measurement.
{"formula": "GaAl7N8", "space_group": "Cm", "property": "a dopant's or impurity's charge states, levels and formation energy", "of": {"defect": "Ta on Al's site", "site": ["Al", "4b", 0.2511, 0.2502, 0.5008]}, "series": ["Guests on Al's site in GaAl7N8 (Cm)", "Ta on Al's site in different crystals"], "results": {"r²SCAN": {"method": {"name": "r²SCAN supercell at one k-point, searched from several starting structures in PBEsol, corrected for its size, and set against HSE06's band edges, with the energies of the states that are stable or nearly so from a larger supercell of 128 atoms", "program": "VASP 6.6.1 for the supercells and the alignment of the band edges, and our DFT code for the host's permittivities, gap in HSE06 and competing phases, with our own scripts for the search, the relaxations and the size correction", "known_error": "As it's run here, against 33 measured levels of 4d and 5d metals on a site (21 in Si or Ge), this method was 0.18 eV off on average, or 14% of the gap (35% at worst), and mostly too high, where guessing mid-gap is 26% off. Any that it didn't find in the gap (5) count as at its edge. That passed our mark. The tests of the method as it's run here weren't blind: the calculation, and our rules for which values count, were refined after results on those cases had been seen, though nothing was fitted to them. Formation energies were checked only for 8 interstitial 3d metals in Si, and were 0.43 eV (16%) from measured ones on average, and mostly too low.", "formation_energies": "They are VASP's, all lowered by 0.13 eV, which is our DFT code's difference from it on single points at a charge of +2, each with its own elements. That is because VASP's PAW files here are lighter."}, "values": {"host_band_gap_in_HSE06_eV": 5.23, "stable_charges": [2, 1, 0, -1], "transition_levels": [{"charges": "+2/+1", "above_valence_band_eV": 3.39, "below_conduction_band_eV": 1.84}, {"charges": "+1/0", "above_valence_band_eV": 4.08, "below_conduction_band_eV": 1.14}, {"charges": "0/-1", "above_valence_band_eV": 5.21, "below_conduction_band_eV": 0.02}], "formation_energy_with_fermi_level_at_valence_band_top_eV": {"+2": -3.38, "+1": 0.01, "0": 4.1, "-1": 9.3, "-2": 14.64, "-3": 20.46}, "formation_energy_with_fermi_level_in_mid_gap_eV": 1.85, "growth_for_these_energies": {"favours_the_defect": "most", "chemical_potentials_from_elements_at_0_K_eV": {"Ta": -1.4, "Al": -1.96}, "in_equilibrium_with": ["solid TaN from the Materials Project", "solid AlN from the Materials Project"]}, "unpaired_electrons": {"+2": 0, "+1": 1, "0": 2, "-1": null}}, "bader_charges": {"method": "Bader's partition of r²SCAN's density in our DFT code, on VASP's structures and spins, in units of e. They are usually much smaller than formal charges.", "by_the_cell's_charge": {"+2": {"guest": 2.56, "atom_that_it_replaces": 2.5, "nearest_neighbours": [{"element": "N", "count": 4, "mean_charge": -2.06, "in_the_perfect_crystal": -2.39}]}, "+1": {"guest": 2.2, "atom_that_it_replaces": 2.5, "nearest_neighbours": [{"element": "N", "count": 4, "mean_charge": -2.15, "in_the_perfect_crystal": -2.39}]}, "0": {"guest": 1.81, "atom_that_it_replaces": 2.5, "nearest_neighbours": [{"element": "N", "count": 4, "mean_charge": -2.22, "in_the_perfect_crystal": -2.39}]}, "−1": {"guest": 1.43, "atom_that_it_replaces": 2.5, "nearest_neighbours": [{"element": "N", "count": 4, "mean_charge": -2.26, "in_the_perfect_crystal": -2.39}]}}}, "second_code": {"method": "Our DFT code repeated the stable states in r²SCAN as single points on VASP's structures and spins, with its own PAW files and its own energies of the elements. It then searched each for a lower electronic state, with the spin free and the atoms held. The structures, the band edges, any change in a larger supercell and any hydrogen-like estimate are taken from the first calculation, so those aren't checked.", "levels_above_valence_band": {"(+2/+1)": {"VASP_eV": 3.39, "dft_eV": 3.42, "difference_as_percent_of_the_gap": 0.6}, "(+1/0)": {"VASP_eV": 4.08, "dft_eV": 4.1, "difference_as_percent_of_the_gap": 0.3}, "(0/−1)": {"VASP_eV": 5.21, "dft_eV": 5.22, "difference_as_percent_of_the_gap": 0.2}}, "formation_energy_from_the_elements_in_mid_gap": {"VASP_eV": 2.55, "dft_eV": 2.41, "difference_as_percent": -5.3}, "search_by_charge": {"+2": "It found no state more than 0.05 eV lower.", "+1": "It found no state more than 0.05 eV lower.", "0": "It found no state more than 0.05 eV lower.", "−1": "It found no state more than 0.05 eV lower."}}, "g0w0": {"method": "Our DFT code ran G₀W₀ from r²SCAN, without spin–orbit coupling, on the host's own cell, with a k-mesh of 3×3×3, and on the defect's closed shells, with the supercell's 64 sites and one k-point. A closed shell's quasiparticle gives the level with the atoms held, and our own code corrects that for the cell's size, taking its charge as a point. VASP's energy of the relaxation that follows is added where an electron leaves, and subtracted where one arrives. A level that takes several electrons at once is the mean of its steps. These levels weren't converged in the cell's size or checked against measurements, and a d or f level can depend strongly on the functional from which G₀W₀ starts.", "host's_gap_eV": 5.96, "levels": {"(+2/+1)": {"r²SCAN's_level_as_percent_of_HSE06's_gap": 65, "G₀W₀'s_level_above_its_valence_band_eV": 3.6, "as_percent_of_its_gap": 60, "steps": [{"from_charge": 2, "to_charge": 1, "G₀W₀'s_level_with_the_atoms_held_eV": 4.32, "r²SCAN's_relaxation_energy_eV": 0.72}]}}}}, "HSE06": {"method": {"name": "HSE06 supercell at one k-point, with the atoms relaxed from where r²SCAN left them after a search in PBEsol, and corrected for its size, with r²SCAN's changes of energy in a larger supercell of 128 atoms", "program": "Our DFT code, after the semilocal runs in VASP 6.6.1, with our own scripts for the search, the relaxations and the size correction", "known_error": "As it's run here, against 33 measured levels of 4d and 5d metals on a site (21 in Si or Ge), this method was 0.12 eV off on average, or 10% of the gap (32% at worst), and mostly too high, where guessing mid-gap is 26% off. Any that it didn't find in the gap (6) count as at its edge. That passed our mark. The tests of the method as it's run here weren't blind: the calculation, and our rules for which values count, were refined after results on those cases had been seen, though nothing was fitted to them."}, "values": {"host_band_gap_eV": 5.23, "stable_charges": [2, 1, 0, -1], "transition_levels": [{"charges": "+2/+1", "above_valence_band_eV": 3.29, "below_conduction_band_eV": 1.94}, {"charges": "+1/0", "above_valence_band_eV": 4.0, "below_conduction_band_eV": 1.23}, {"charges": "0/-1", "above_valence_band_eV": 5.19, "below_conduction_band_eV": 0.04}], "capture_of_a_carrier": {"charge_before": 1, "captures": "hole", "zero_phonon_line_eV": 3.29, "relaxation_energy_eV": 0.8, "mean_phonon_energy_meV": 85, "huang_rhys_factor": 9.3, "classical_barrier_to_nonradiative_capture_eV": 1.94, "emission_peak_if_radiative_eV": 2.49, "emission_width_at_300_K_eV": 0.64}}}, "DD-RSH-CAM": {"method": {"name": "DD-RSH-CAM supercell at one k-point, with the atoms relaxed from where r²SCAN left them after a search in PBEsol, and corrected for its size, with r²SCAN's changes of energy in a larger supercell of 128 atoms", "program": "Our DFT code, after the semilocal runs in VASP 6.6.1, with our own scripts for the search, the relaxations and the size correction", "known_error": "As it's run here, against 31 measured levels of 4d and 5d metals on a site (21 in Si or Ge), this method was 0.17 eV off on average, or 13% of the gap (32% at worst), and mostly too high, where guessing mid-gap is 25% off. Any that it didn't find in the gap (6) count as at its edge. That passed our mark. It gave no value for 2 more. The tests of the method as it's run here weren't blind: the calculation, and our rules for which values count, were refined after results on those cases had been seen, though nothing was fitted to them."}, "values": {"host_band_gap_eV": 5.99, "stable_charges": [2, 1, 0, -1, -2], "transition_levels": [{"charges": "+2/+1", "above_valence_band_eV": 3.81, "below_conduction_band_eV": 2.18}, {"charges": "+1/0", "above_valence_band_eV": 4.52, "below_conduction_band_eV": 1.46}, {"charges": "0/-1", "above_valence_band_eV": 5.79, "below_conduction_band_eV": 0.2}, {"charges": "-1/-2", "above_valence_band_eV": 5.97, "below_conduction_band_eV": 0.02}], "capture_of_a_carrier": {"charge_before": 1, "captures": "hole", "zero_phonon_line_eV": 3.81, "relaxation_energy_eV": 0.84, "mean_phonon_energy_meV": 87, "huang_rhys_factor": 9.6, "classical_barrier_to_nonradiative_capture_eV": 2.65, "emission_peak_if_radiative_eV": 2.97, "emission_width_at_300_K_eV": 0.66}}}}, "formation_energy_from_the_elements_in_mid_gap": {"about": "The guest comes from its element at 0 K, and any atom that it replaces returns to its own, so no compound limits their chemical potentials. The Fermi level is in the middle of HSE06's gap, and each method has its own lowest charge there. The elements have r²SCAN's structures and magnetic orders in each method, but for weak moments and moves worth under 0.05 eV, and any change that r²SCAN found in a larger supercell is added in each. Unless it's noted otherwise, the r²SCAN and rev-vdW-DF2 values are VASP's, shifted by our DFT code's difference from it on single points in r²SCAN. The HSE06 value comes from the same code and supercells as its levels, with no dispersion forces. The rev-vdW-DF2 value comes from single points in VASP on r²SCAN's structures and spins, at each charge within 0.5 eV of the lowest in r²SCAN. HSE06's and rev-vdW-DF2's formation energies haven't been checked against measurements. HSE06's value rests on elemental Ta, and a hybrid is poorly suited to a metal with partly filled d bands.", "r²SCAN": {"program": "VASP, shifted towards our DFT code", "charge": 2, "energy_eV": 2.41}, "HSE06": {"program": "our DFT code", "charge": 2, "energy_eV": 2.5, "by_charge_with_fermi_level_at_valence_band_top_eV": {"+2": -2.73, "+1": 0.56, "0": 4.56, "−1": 9.75}}, "rev-vdW-DF2": {"program": "VASP, shifted towards our DFT code", "charge": 2, "energy_eV": 2.65}, "agreement": {"on_the_sign": "they agree", "spread_eV": 0.24, "spread_as_percent_of_the_mean_size": 10}}, "explaining_quantities": {"about": "These are for the first supercell, and the charges that came out stable, except those whose energy is only an estimate. Each functional relaxes from the last one's structure, and stops once it's predicted to gain under 8 meV more (16 in r²SCAN, after its first step), so distances may be a few hundredths of an Å off its own minimum, or still the last one's. One k-point can split bonds that should be equal, by as much as 6% for a soft centre in a narrow gap, and so a splitting of that size doesn't show a real distortion. A guest's move off its site may be false too. Orbitals are Kohn–Sham ones at the supercell's one k-point, which misses the band edges, and count from that functional's own valence-band top with no correction for the cell's charge, so they aren't transition levels. The nearest atoms needn't all be bonded.", "host_band_edges_on_r²SCAN's_structure_with_the_mean_potentials_aligned": {"r²SCAN": {"valence_band_top_eV": 0.0, "conduction_band_bottom_eV": 4.48}, "HSE06": {"valence_band_top_eV": -0.63, "conduction_band_bottom_eV": 4.59}}, "host_static_permittivity_in_r²SCAN_principal_values": [8.0, 8.0, 9.3], "r²SCAN": {"moments_and_shares": "within VASP's atomic spheres", "nearest_atoms_of_the_replaced_atom_Å": {"N": [1.88, 1.88, 1.89, 1.9]}, "by_charge": {"+2": {"no_atom_moved_in_this_functional": true, "nearest_atoms_Å": {"N": [1.93, 1.94, 1.95, 1.95]}, "guest_off_its_site_Å": 0.05, "largest_move_of_a_host_atom_Å": 0.09, "the_cell's_moment_μB": 0, "highest_filled_orbital": {"eV": -0.32, "percent_on_the_guest": 1}, "lowest_empty_orbital": {"eV": 3.66, "percent_on_the_guest": 74}}, "+1": {"nearest_atoms_Å": {"N": [1.96, 1.99, 2.04, 2.09]}, "guest_off_its_site_Å": 0.16, "largest_move_of_a_host_atom_Å": 0.17, "the_cell's_moment_μB": 1, "moment_on_the_guest_μB": 0.63, "highest_filled_orbital": {"eV": 3.15, "percent_on_the_guest": 75}, "lowest_empty_orbital": {"eV": 3.83, "percent_on_the_guest": 78}}, "0": {"nearest_atoms_Å": {"N": [2.05, 2.05, 2.07, 2.22]}, "guest_off_its_site_Å": 0.3, "largest_move_of_a_host_atom_Å": 0.25, "the_cell's_moment_μB": 2, "moment_on_the_guest_μB": 1.19, "highest_filled_orbital": {"eV": 3.34, "percent_on_the_guest": 75}, "lowest_empty_orbital": {"eV": 4.86, "percent_on_the_guest": 58}}, "-1": {"is_settled": false, "nearest_atoms_Å": {"N": [1.95, 2.17, 2.18, 2.2]}, "guest_off_its_site_Å": 0.33, "largest_move_of_a_host_atom_Å": 0.41, "the_cell's_moment_μB": 3, "moment_on_the_guest_μB": 1.29, "highest_filled_orbital": {"eV": 3.34, "percent_on_the_guest": 66}, "lowest_empty_orbital": {"eV": 4.66, "percent_on_the_guest": 63}}}}, "HSE06": {"moments_and_shares": "Hirshfeld's and Voronoi's, in our DFT code", "nearest_atoms_of_the_replaced_atom_Å": {"N": [1.88, 1.88, 1.89, 1.9]}, "by_charge": {"+2": {"nearest_atoms_Å": {"N": [1.92, 1.92, 1.93, 1.94]}, "guest_off_its_site_Å": 0.05, "largest_move_of_a_host_atom_Å": 0.09, "the_cell's_moment_μB": 0, "highest_filled_orbital": {"eV": -0.33, "percent_on_the_guest": 0}, "lowest_empty_orbital": {"eV": 4.69, "percent_on_the_guest": 49}}, "+1": {"nearest_atoms_Å": {"N": [1.95, 1.97, 2.03, 2.08]}, "guest_off_its_site_Å": 0.16, "largest_move_of_a_host_atom_Å": 0.16, "the_cell's_moment_μB": 1, "moment_on_the_guest_μB": 0.65, "highest_filled_orbital": {"eV": 3.26, "percent_on_the_guest": 54}, "lowest_empty_orbital": {"eV": 4.88, "percent_on_the_guest": 52}}, "0": {"nearest_atoms_Å": {"N": [2.03, 2.04, 2.05, 2.22]}, "guest_off_its_site_Å": 0.29, "largest_move_of_a_host_atom_Å": 0.23, "the_cell's_moment_μB": 2, "moment_on_the_guest_μB": 1.27, "highest_filled_orbital": {"eV": 3.54, "percent_on_the_guest": 54}, "lowest_empty_orbital": {"eV": 5.7, "percent_on_the_guest": 31}}, "-1": {"nearest_atoms_Å": {"N": [1.93, 2.16, 2.18, 2.18]}, "guest_off_its_site_Å": 0.32, "largest_move_of_a_host_atom_Å": 0.39, "the_cell's_moment_μB": 3, "moment_on_the_guest_μB": 1.57, "highest_filled_orbital": {"eV": 3.76, "percent_on_the_guest": 32}, "lowest_empty_orbital": {"eV": 5.63, "percent_on_the_guest": 21}}}}, "DD-RSH-CAM": {"moments_and_shares": "Hirshfeld's and Voronoi's, in our DFT code", "nearest_atoms_of_the_replaced_atom_Å": {"N": [1.88, 1.88, 1.89, 1.9]}, "by_charge": {"+2": {"nearest_atoms_Å": {"N": [1.93, 1.93, 1.94, 1.95]}, "guest_off_its_site_Å": 0.05, "largest_move_of_a_host_atom_Å": 0.09, "the_cell's_moment_μB": 0, "highest_filled_orbital": {"eV": -0.34, "percent_on_the_guest": 0}, "lowest_empty_orbital": {"eV": 5.64, "percent_on_the_guest": 48}}, "+1": {"nearest_atoms_Å": {"N": [1.94, 1.97, 2.03, 2.08]}, "guest_off_its_site_Å": 0.16, "largest_move_of_a_host_atom_Å": 0.16, "the_cell's_moment_μB": 1, "moment_on_the_guest_μB": 0.67, "highest_filled_orbital": {"eV": 3.28, "percent_on_the_guest": 55}, "lowest_empty_orbital": {"eV": 5.87, "percent_on_the_guest": 51}}, "0": {"nearest_atoms_Å": {"N": [2.03, 2.04, 2.06, 2.22]}, "guest_off_its_site_Å": 0.28, "largest_move_of_a_host_atom_Å": 0.23, "the_cell's_moment_μB": 2, "moment_on_the_guest_μB": 1.32, "highest_filled_orbital": {"eV": 3.59, "percent_on_the_guest": 56}, "lowest_empty_orbital": {"eV": 6.66, "percent_on_the_guest": 27}}, "-1": {"nearest_atoms_Å": {"N": [1.94, 2.18, 2.19, 2.2]}, "guest_off_its_site_Å": 0.32, "largest_move_of_a_host_atom_Å": 0.39, "the_cell's_moment_μB": 3, "moment_on_the_guest_μB": 1.62, "highest_filled_orbital": {"eV": 3.91, "percent_on_the_guest": 32}, "lowest_empty_orbital": {"eV": 6.56, "percent_on_the_guest": 20}}, "-2": {"nearest_atoms_Å": {"N": [1.87, 2.22, 2.22, 2.24]}, "guest_off_its_site_Å": 0.42, "largest_move_of_a_host_atom_Å": 0.56, "the_cell's_moment_μB": 2, "moment_on_the_guest_μB": 1.17, "highest_filled_orbital": {"eV": 3.73, "percent_on_the_guest": 43}, "lowest_empty_orbital": {"eV": 6.56, "percent_on_the_guest": 33}}}}}, "structure": {"host": {"relaxed_in": "r²SCAN", "relaxed_by": "our DFT code", "cell": {"a": 10.019, "b": 6.231, "c": 7.364, "beta": 132.87}, "sites": [["Ga", "2a", 0, 0, 0], ["Al", "2a", 0.0854, 0, 0.6667], ["Al", "2a", 0.5012, 0, 0.0005], ["Al", "2a", 0.5827, 0, 0.666], ["Al", "4b", 0.2511, 0.2502, 0.5008], ["Al", "4b", 0.3348, 0.2494, 0.1681], ["N", "2a", 0.3109, 0, 0.0007], ["N", "2a", 0.3929, 0, 0.6667], ["N", "2a", 0.8052, 0, 1], ["N", "2a", 0.8928, 0, 0.6602], ["N", "4b", 0.0613, 0.2506, 0.5008], ["N", "4b", 0.1471, 0.2548, 0.1709]], "starting_structure": "an ordered model of a disordered alloy, made by putting other elements into a structure from the Materials Project or the Crystallography Open Database and relaxing it with the learned potential PET-OMat"}, "defect_in_r²SCAN": {"supercell_vectors_Å": [[-5.009, -6.231, -5.396], [5.009, -6.231, 5.396], [-5.01, -6.231, 5.398]], "the_16_nearest_atoms_from_the_guest_by_charge_Å": {"+2": [["N", 0.58, 0.03, -1.84], ["N", 0.6, 1.61, 0.89], ["N", 0.56, -1.62, 0.93], ["N", -1.95, 0.0, 0.0], ["N", 3.0, -0.01, 0.0], ["Al", 2.52, -1.6, 0.91], ["Al", 2.53, -0.01, -1.83], ["Al", 2.54, 1.58, 0.92], ["Al", -0.06, 3.18, -0.02], ["Al", -2.58, -1.61, 0.92], ["Al", -0.06, -1.58, 2.76], ["Al", -0.06, 1.6, -2.75], ["Ga", -0.08, 1.57, 2.77], ["Al", -2.59, 0.0, -1.85], ["Al", -0.06, -3.19, -0.01], ["Al", -2.61, 1.6, 0.92]], "+1": [["N", 0.5, 1.63, 0.97], ["N", 0.5, -0.07, -1.92], ["N", 0.49, -1.74, 0.96], ["N", -2.09, -0.04, 0.0], ["N", 2.87, -0.06, 0.01], ["Al", 2.43, 1.54, 0.93], ["Al", 2.41, -0.07, -1.84], ["Al", 2.39, -1.67, 0.93], ["Al", -0.17, 3.12, 0.0], ["Al", -0.16, 1.52, -2.75], ["Ga", -0.19, 1.52, 2.79], ["Al", -0.16, -1.65, 2.74], ["Al", -2.7, 1.52, 0.91], ["Al", -2.68, -0.05, -1.81], ["Al", -0.16, -3.23, 0.01], ["Ga", -0.19, -1.68, -2.76]], "0": [["N", 0.39, 1.76, 0.97], ["N", 0.37, 0.03, -2.02], ["N", 0.33, -1.77, 1.02], ["N", -2.21, 0.0, 0.0], ["N", 2.73, 0.0, 0.0], ["Al", 2.21, -1.61, 0.92], ["Al", 2.24, -0.01, -1.86], ["Al", 2.26, 1.61, 0.93], ["Ga", -0.33, 1.59, 2.74], ["Al", -0.31, 3.17, 0.0], ["Al", -0.31, -3.19, 0.0], ["Al", -0.31, -1.61, 2.75], ["Ga", -0.32, -1.59, -2.76], ["Al", -0.31, 1.59, -2.77], ["Al", -2.78, -1.56, 0.89], ["Al", -2.8, 0.0, -1.79]], "-1, not settled": [["N", 0.81, 0.1, -1.77], ["N", 0.63, 1.65, 1.26], ["N", -2.14, 0.01, 0.39], ["N", 0.58, -1.64, 1.34], ["Ga", -0.11, -1.57, -2.34], ["Al", -2.52, 0.01, -1.45], ["Al", -0.08, 1.61, -2.42], ["Al", 2.63, 0.02, -1.54], ["Al", -0.07, -3.05, 0.31], ["N", 3.05, 0.01, 0.32], ["Al", -0.07, 3.1, 0.32], ["Al", 2.45, -1.56, 1.24], ["Al", 2.49, 1.58, 1.24], ["Al", -2.57, -1.56, 1.24], ["Al", -2.6, 1.58, 1.23], ["Ga", -0.06, 1.57, 3.03]]}}}, "notes": {"on all the methods": ["Charges from +2 to −4 were calculated, in a supercell of 64 atoms whose images lie 9.6 Å apart. There, at one mean-value k-point, away from Γ, VASP relaxed 179 defect structures with PBEsol, and then, with r²SCAN, the best at each charge that the defect held. A relaxation stops, often at its first step in the second functional, once it is predicted to gain under 4 meV more in the first or 8 meV in the second (16 after its first step), and that gain is counted. One that runs out of steps may have up to 50 meV left. The size correction (after Kumagai and Oba) uses a static permittivity of 8.0 to 9.3 by axis. Of the structures in PBEsol, 36 began from random distortions on the reported site, at charges of +2, +1, 0, −1 and −2. Where PBEsol left other forms near the best there, the lowest few were relaxed in r²SCAN too. Last, six in PBEsol began from the best structure of a nearby charge. That stage found no clearly lower state that is counted. Since the first supercell's size can decide between close structures, three more of them, at a charge of −1, were relaxed in r²SCAN in a larger one too. No clearly lower state came of that. Each of three sites of Al had its own search through the charges. The numbers here are for the site Al4, on which the defect costs least in r²SCAN, to within 0.05 eV, at a charge of 0. Of the five sites that Al has, only three were calculated.", "The levels on the other sites are only for information, and are from r²SCAN's energies in the first supercell, counted from HSE06's valence-band top. On Al5 it costs 0.02 eV more in mid-gap, and has (+2/+1) at 3.35 eV; (+1/0) at 4.08 eV; (0/−1) at 4.88 eV; (−1/−2) at 5.18 eV. On Al3 it costs 0.06 eV more in mid-gap, and has (+2/+1) at 3.36 eV; (+1/0) at 4.04 eV; (0/−1) at 4.90 eV; (−1/−2) at 5.18 eV.", "Only the nearest neighbours are listed, so longer bonds may be left out.", "An element's sites are numbered in the order in which the structure lists them.", "Every value leaves out spin–orbit coupling, which in r²SCAN hardly changes the host's gap. It is strong in the 5d shell of Ta, so any level or spin that involves that shell is less sure.", "The host was relaxed with its symmetry kept. On a coarser k-mesh that both codes took, VASP's gap with the supercell's PAW files differs from our DFT code's in HSE06 by −0.008 eV (−0.2%), and in DD-RSH-CAM by −0.045 eV (−0.7%). The conduction-band bottom is set by our DFT code's gap, so depths below it from VASP's cells would change by as much against VASP's own.", "DD-RSH-CAM's share of exact exchange comes from the electronic permittivity in r²SCAN, and wasn't made self-consistent. Fitted to the screening in the random-phase approximation on r²SCAN's bands, its inverse range is 1.44 Å⁻¹.", "The search can still miss a lower structure. In 91 settled defects of a random sample, twelve further random starting structures at each charge that they held lowered the least energy at some Fermi level by over 0.1 eV in 11, in r²SCAN's first supercell. The median of those falls was 0.4 eV (17% of the gap), and the largest 1.9 eV. Counting unstable charges too, 27 of 424 states fell by over 0.1 eV. This record's values include no such further random structures.", "To scale any error here, 0.1 eV is 1.9% of this crystal's gap in HSE06. The tests and other runs of ours that the methods' notes cite mostly used earlier builds of the programs."], "on r²SCAN": ["Aligned by the mean electrostatic potential, HSE06's valence-band top lies 0.63 eV below r²SCAN's, and its conduction-band bottom 0.11 eV above r²SCAN's, whose gap is 4.48 eV with the supercell's settings. Unless it is said below, a deep level stays put while those edges move, so its depth changes by that edge's shift.", "With r²SCAN, VASP also relaxed the states that are stable or nearly so in a larger supercell, of 128 atoms whose images lie 11.8 Å apart, and corrected them likewise. That changed their energies by +0.02 eV at +2, +0.02 eV at +1, +0.04 eV at 0, +0.12 eV at −1 and +0.26 eV at −2. The results include those changes, while the structures and the relaxation that follows a capture are the first cell's. Any other charge takes the change of the nearest one that was repeated.", "At a charge of +2, it has 4 N at 1.94 Å, where Al had 4 N at 1.89 Å. At a charge of +1, with one unpaired electron and 85% of the atoms' spin on one Ta, it has 4 N at 1.96 to 2.09 Å, where Al had 4 N at 1.89 Å. At a charge of 0, with two unpaired electrons and 87% of the atoms' spin on one Ta, it has 4 N at 2.05 to 2.22 Å, where Al had 4 N at 1.89 Å, and lies 0.3 Å off the site. At a charge of −1, with three unpaired electrons and 70% of the atoms' spin on one Ta, it has 4 N at 1.95 to 2.20 Å, where Al had 4 N at 1.89 Å, and lies 0.3 Å off the site.", "These energies put the crystal 2 meV per atom above its competing phases of other formulas, which is within the functional's error, so it is taken as level with them, which narrows the chemical potentials' range or fixes them.", "The atoms then move, by 1.7 amu^½ Å in mass-weighted distance, and give 0.79 eV to phonons, so the emission peaks at 2.60 eV. Of that relaxation, 0.22 eV is the correction for the cell's size, mostly for the ions' polarisation beyond it. The motion and its forces are only those within the cell. By the forces that set off that motion, the phonons' mean energy is 86 meV, and so the Huang–Rhys factor is 9.2. That makes the band 0.61 eV wide at half its height in the cold, and 0.63 eV at 300 K. The two states' parabolas cross 2.1 eV up, which is the classical barrier to capture without light. Any error in HSE06's gap passes into these energies. Stiff modes rule the phonons' mean energy, so the Huang–Rhys factor is a lower bound. This isn't the light of a transition within Ta's own d or f shells, which wasn't calculated. In our tests of an earlier version of this method in GaN, emission peaks were 0.15 to 0.9 eV too low, or 4 to 26% of its gap.", "Where Ta has a partly filled d or f shell, its levels are less sure, since r²SCAN misplaces such a shell. The spin isn't settled, since in the first supercell, with one unpaired electron the charge of −1 lies only about 0.04 eV higher than with three.", "With the Fermi level at the valence-band top, the formation energy is 26.59 eV at a charge of −4. By these runs that charge is never stable, and in a larger cell the defect may not keep it.", "N₂ is taken as no richer than at 1000 K and 1 bar, and all else is at 0 K. With the Fermi level less than 1.69 eV above the valence-band top its energy is below zero, so it would form until it had pushed the Fermi level back.", "At a charge of −2 and −3, where it isn't stable, the last carriers may be the band's own, which only so small a cell holds near the defect. The size correction reaches 2.0 eV in the first supercell, so the energy at a charge of −3 is less sure. The level (0/−1) lies inside r²SCAN's own conduction band, and would leave the gap if it moved with that edge to HSE06's. The level (0/−1) lies so near the conduction-band bottom that the charge −1 may not be stable. HSE06 often makes so wide a gap too narrow, by a few tenths of an eV or, in the widest, by over 2 eV, so levels may lie further from one edge or both than is given, and one just inside the true gap may be missed. The edges' error also passes into the formation energies of charged states, and of those with a shallow or localised carrier.", "The chemical potentials rest on energies at 0 K in r²SCAN, by our DFT code, of the elements, the host and any competing phases, each relaxed within its symmetry and searched for lower magnetic states in small cells. Those phases were picked from lists of known and predicted crystals by earlier calculations and learned potentials' estimates, so one may have been missed. Unmeasured cells that seem to be only the host with a little of the guest weren't counted.", "The formation energy depends only on the difference between the two chemical potentials, and other pairs may give the same."], "on HSE06": ["Our DFT code then relaxed the perfect cell and eight of the defect's structures in HSE06, on the same lattice. The perfect cell's atoms moved by up to 0.01 Å, which gained 0.01 eV, and the defect's structures were given the same moves beforehand. The valence-band top and the gap of 5.23 eV are HSE06's by our DFT code for the crystal's own cell, whose atoms were relaxed likewise, but on a k-mesh and with its symmetry kept. That hardly changed the gap.", "At each structure's end our DFT code searched for a lower electronic state, with the net spin free. The atoms were held in that search, so it can miss a state that is lower only once they have moved. For the states that count it found none more than 0.03 eV lower.", "With r²SCAN, VASP also relaxed the states that are stable or nearly so in a larger supercell, of 128 atoms whose images lie 11.8 Å apart, and corrected them likewise. That changed their energies by +0.02 eV at +2, +0.02 eV at +1, +0.04 eV at 0, +0.12 eV at −1 and +0.26 eV at −2. HSE06 wasn't run in that cell, and its energies at those charges are given the same changes. Any other charge takes the change of the nearest one that was repeated.", "As the Fermi level rises through the gap, the defect's charge goes from +2 to +1, then 0, then −1. (+2/+1) lies 3.29 eV above the valence-band top and 1.94 eV below the conduction-band bottom. (+1/0) lies 4.00 eV above the valence-band top and 1.23 eV below the conduction-band bottom. (0/−1) lies 5.19 eV above the valence-band top and 0.04 eV below the conduction-band bottom.", "At a charge of +2, it has 4 N at 1.93 Å, where Al had 4 N at 1.89 Å. At a charge of +1, with one unpaired electron and 66% of the atoms' spin on one Ta, it has 4 N at 1.95 to 2.08 Å, where Al had 4 N at 1.89 Å. At a charge of 0, with two unpaired electrons and 64% of the atoms' spin on one Ta, it has 4 N at 2.03 to 2.22 Å, where Al had 4 N at 1.89 Å, and lies 0.3 Å off the site. At a charge of −1, with three unpaired electrons and 52% of the atoms' spin on one Ta, it has 4 N at 1.93 to 2.18 Å, where Al had 4 N at 1.89 Å, and lies 0.3 Å off the site.", "The defect's own relaxation in HSE06 gained 0.01 eV at +2, 0.02 eV at +1, 0.03 eV at 0, 0.01 eV at −1, 0.01 eV at −2, 0.02 eV at −3 and 0.02 eV at −4.", "At a charge of +1 the defect can capture a hole from the valence-band top, which frees 3.29 eV. The atoms then move, by 1.8 amu^½ Å in mass-weighted distance, and give 0.80 eV to phonons, so the emission peaks at 2.49 eV. Of that relaxation, 0.25 eV is the correction for the cell's size, mostly for the ions' polarisation beyond it. The motion and its forces are only those within the cell. By the forces that set off that motion, the phonons' mean energy is 85 meV, and so the Huang–Rhys factor is 9.3. That makes the band 0.61 eV wide at half its height in the cold, and 0.64 eV at 300 K. The two states' parabolas cross 1.9 eV up, which is the classical barrier to capture without light. Any error in HSE06's gap passes into these energies. Stiff modes rule the phonons' mean energy, so the Huang–Rhys factor is a lower bound. This isn't the light of a transition within Ta's own d or f shells, which wasn't calculated. This hybrid's light, as it's calculated here, wasn't checked against measurement.", "Where Ta has a partly filled d or f shell, its levels are less sure, since its starting structures and spins come from semilocal functionals, and a hybrid too can misplace such a shell.", "The level (0/−1) lies so near the conduction-band bottom that the charge −1 may not be stable. HSE06 often makes so wide a gap too narrow, by a few tenths of an eV or, in the widest, by over 2 eV, so levels may lie further from one edge or both than is given, and one just inside the true gap may be missed."], "on DD-RSH-CAM": ["Our DFT code then relaxed the perfect cell and nine of the defect's structures in DD-RSH-CAM, on the same lattice. The perfect cell's atoms moved by up to 0.01 Å, which gained 0.00 eV, and the defect's structures were given the same moves beforehand. The valence-band top and the gap of 5.99 eV are DD-RSH-CAM's by our DFT code for the crystal's own cell, whose atoms were relaxed likewise, but on a k-mesh and with its symmetry kept. That hardly changed the gap. DD-RSH-CAM's share of exact exchange falls from 100% at short range to 23% at long range, which is the inverse of the crystal's electronic permittivity, and is half way between at 0.3 Å.", "At each structure's end our DFT code searched for a lower electronic state, with the net spin free. The atoms were held in that search, so it can miss a state that is lower only once they have moved. For the states that count it found none more than 0.03 eV lower.", "With r²SCAN, VASP also relaxed the states that are stable or nearly so in a larger supercell, of 128 atoms whose images lie 11.8 Å apart, and corrected them likewise. That changed their energies by +0.02 eV at +2, +0.02 eV at +1, +0.04 eV at 0, +0.12 eV at −1 and +0.26 eV at −2. DD-RSH-CAM wasn't run in that cell, and its energies at those charges are given the same changes. Any other charge takes the change of the nearest one that was repeated.", "As the Fermi level rises through the gap, the defect's charge goes from +2 to +1, then 0, then −1, then −2. (+2/+1) lies 3.81 eV above the valence-band top and 2.18 eV below the conduction-band bottom. (+1/0) lies 4.52 eV above the valence-band top and 1.46 eV below the conduction-band bottom. (0/−1) lies 5.79 eV above the valence-band top and 0.20 eV below the conduction-band bottom. (−1/−2) lies 5.97 eV above the valence-band top and 0.02 eV below the conduction-band bottom.", "That puts (+2/+1) 1.84 eV, (+1/0) 1.14 eV and (0/−1) 0.02 eV below HSE06's conduction-band bottom.", "At a charge of +2, it has 4 N at 1.93 Å, where Al had 4 N at 1.89 Å. At a charge of +1, with one unpaired electron and 67% of the atoms' spin on one Ta, it has 4 N at 1.94 to 2.08 Å, where Al had 4 N at 1.89 Å. At a charge of 0, with two unpaired electrons and 66% of the atoms' spin on one Ta, it has 4 N at 2.03 to 2.22 Å, where Al had 4 N at 1.89 Å, and lies 0.3 Å off the site. At a charge of −1, with three unpaired electrons and 54% of the atoms' spin on one Ta, it has 4 N at 1.94 to 2.20 Å, where Al had 4 N at 1.89 Å, and lies 0.3 Å off the site. At a charge of −2, with two unpaired electrons and 58% of the atoms' spin on one Ta, it has 4 N at 1.87 to 2.24 Å, where Al had 4 N at 1.89 Å, and lies 0.4 Å off the site.", "The defect's own relaxation in DD-RSH-CAM gained 0.01 eV at +2, 0.02 eV at +1, 0.03 eV at 0, 0.02 eV at −1, 0.02 eV at −2, 0.03 eV at −3 and 0.03 eV at −4.", "At a charge of +1 the defect can capture a hole from the valence-band top, which frees 3.81 eV. The atoms then move, by 1.7 amu^½ Å in mass-weighted distance, and give 0.84 eV to phonons, so the emission peaks at 2.97 eV. Of that relaxation, 0.24 eV is the correction for the cell's size, mostly for the ions' polarisation beyond it. The motion and its forces are only those within the cell. By the forces that set off that motion, the phonons' mean energy is 87 meV, and so the Huang–Rhys factor is 9.6. That makes the band 0.63 eV wide at half its height in the cold, and 0.66 eV at 300 K. The two states' parabolas cross 2.6 eV up, which is the classical barrier to capture without light. Any error in DD-RSH-CAM's gap passes into these energies. Stiff modes rule the phonons' mean energy, so the Huang–Rhys factor is a lower bound. This isn't the light of a transition within Ta's own d or f shells, which wasn't calculated. This hybrid's light, as it's calculated here, wasn't checked against measurement.", "Where Ta has a partly filled d or f shell, its levels are less sure, since its starting structures and spins come from semilocal functionals, and a hybrid too can misplace such a shell. That near the conduction-band bottom, and at so high a charge, (−1/−2) may not lie in the gap at all, given the error of the correction for the cell's size.", "The charge −1 is stable by only 0.09 eV, which is within this method's error, so it may not be stable at all."]}, "run_times": ["HSE06 single point, with a search for lower states, in our DFT code, 2 runs (64 atoms): 99 to 103 s each on 8 vCPUs (AMD EPYC, Intel Xeon).", "HSE06 relaxation, with a search for lower states, in our DFT code, 9 runs (64 atoms): 53 to 1,074 s each on 8 vCPUs (AMD EPYC, Intel Xeon).", "HSE06 band edges of the host in our DFT code (16 atoms): 16 s on 16 vCPUs (AMD EPYC).", "HSE06 relaxation of the host's own cell in our DFT code (16 atoms): 155 s on 8 vCPUs (Intel Xeon).", "HSE06 band edges of the host in our DFT code (16 atoms): 84 s on 8 vCPUs (Intel Xeon).", "DD-RSH-CAM single point, with a search for lower states, in our DFT code, 2 runs (64 atoms): 124 to 157 s each on 8 vCPUs (AMD EPYC, Intel Xeon).", "DD-RSH-CAM relaxation, with a search for lower states, in our DFT code, 10 runs (64 atoms): 70 to 2,060 s each on 8 vCPUs (AMD EPYC, Intel Xeon).", "DD-RSH-CAM band edges of the host in our DFT code (16 atoms): 28 s on 16 vCPUs (AMD EPYC).", "DD-RSH-CAM relaxation of the host's own cell in our DFT code (16 atoms): 94 s on 8 vCPUs (AMD EPYC).", "DD-RSH-CAM band edges of the host in our DFT code (16 atoms): 79 s on 8 vCPUs (AMD EPYC).", "HSE06 single point of a reference in our DFT code, 2 runs (1 atoms): 12 to 34 s each on 8 vCPUs (AMD EPYC).", "r²SCAN single point, with a search for lower states, in our DFT code, 5 runs (64 atoms): 20 to 118 s each on 8 vCPUs (AMD EPYC, Intel Xeon).", "r²SCAN single point of a reference in our DFT code, 2 runs (1 atoms): 3 to 5 s each on 8 vCPUs (AMD EPYC).", "G₀W₀ of the host in our DFT code (16 atoms): 24 s on 16 vCPUs (AMD EPYC).", "G₀W₀ of a doped supercell in our DFT code (64 atoms): 38 s on 16 vCPUs (Intel Xeon)."]}